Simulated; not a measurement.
{"formula": "ZnSO4", "space_group": "Pnma", "property": "point defect", "of": {"defect": "Al on Zn's site"}, "method": {"name": "HSE06 supercell at one k-point, with the atoms held where r²SCAN left them after a search in PBEsol, and corrected for its size", "program": "VASP 6.6.1, with our DFT code for the band gap and the permittivities, and pydefect 0.10.1 for the correction"}, "notes": ["Only the nearest neighbours are listed, so longer bonds may be left out.", "The remaining notes are on the crystal's structure and ground state.", "The gap in r²SCAN is typically 20 to 30% too narrow, by our tests."], "caution": "Some of these results are doubtful; see the notes after them.", "structure": {"cell": {"a": 8.615, "b": 6.678, "c": 4.763}, "sites": [["Zn", "4a", 0, 0, 0], ["S", "4c", 0.1785, 0.25, 0.4709], ["O", "4c", 0.1261, 0.25, 0.7676], ["O", "4c", 0.353, 0.25, 0.453], ["O", "8d", 0.125, 0.0663, 0.3331]], "relaxed_in": "r²SCAN", "starting_structure": "a measured one from the Crystallography Open Database"}, "values": {"host_band_gap_eV": 6.23, "stable_charges": null, "transition_levels": [{"charges": "+1/-1", "above_valence_band_eV": null, "below_conduction_band_eV": null}]}, "ground_state": {"method": "r²SCAN", "program": "our DFT code", "energy_above_hull_meV_per_atom": 0, "magnetic_order": "none"}, "notes_on_the_results": {"notes": ["By its imaginary polar vibration the perfect crystal would distort at 0 K, and these numbers are for the undistorted form.", "Charges from +1 to −1 were calculated, in a supercell of 96 atoms whose images lie 10.9 Å apart. There, at one mean-value k-point, away from Γ, VASP relaxed eleven defect structures with PBEsol, and then, with r²SCAN, the best at each charge that the defect held. A relaxation stops, often at its first step in the second functional, once it is predicted to gain under 4 meV more in the first or 8 meV in the second, and that gain is counted. One that runs out of steps may have up to 50 meV left. The size correction (after Kumagai and Oba) uses a static permittivity taken as 9 to 59 by axis. In our DFT code's perturbation theory with r²SCAN a polar vibration is imaginary, at 43i cm⁻¹, so the crystal has no static permittivity of its own, and that vibration is taken as real and very soft.", "VASP then ran HSE06 on four of the defect's structures and on the perfect cell, with the atoms held. Those are the states that were stable in r²SCAN or might become so, and the hybrid hasn't tested any other charge. The valence-band top is the perfect cell's highest level, moved by r²SCAN's step from its k-point to the true top, and the gap of 6.2 eV is HSE06's by our DFT code.", "The study in r²SCAN has these doubts. At a charge of −1, but for the move of the conduction-band bottom to HSE06's, electrons are bound hardly more deeply than in the perfect crystal, if at all, and may lie on the host. So that charge isn't counted. Whether a charge more negative than +1 is stable isn't known, since that turns on an energy that this method can't give. The hybrid ran only on its structures, so a level beside a charge of −1 isn't settled here either.", "As the Fermi level rises through the gap, the defect's charge seems to go from +1 to −1. (+1/−1) isn't settled: at a charge of 0, the study in r²SCAN, with self-interaction taken out, traps its electron, and the hybrid binds it less than that study does, and by under 0.6 eV if at all, on a structure from that study. Whatever that state's energy, the charges +1 and −1 cross 4.98 eV above the valence-band top and 1.25 eV below the conduction-band bottom, so the donor level is at least that deep. The charge of −1 may not be stable at all, since the state at a charge of 0 may lie lower.", "Counting from the valence-band top, the study from r²SCAN's energies, in the same gap, has (+1/−1) at 4.81 eV. Not all of that study's levels are settled.", "At a charge of +1, it has 6 O at 1.84 to 2.00 Å, where Zn had 6 O at 1.97 to 2.28 Å. At a charge of −1, it has 6 O at 1.71 to 2.04 Å, where Zn had 6 O at 1.97 to 2.28 Å, and 3 O atoms have moved 0.7 to 0.8 Å off their sites.", "At a charge of −1, HSE06 leaves a force of 1.0 eV/Å, net of any in the perfect cell, on an atom, so that state might gain up to some tenths of an eV by relaxing.", "At a charge of −1 the extra electrons spread widely from each of the search's usual starting structures that settled in PBEsol, whose conduction band lies too low. So four distorted starting structures were relaxed again at a k-point where that band lies 0.82 eV higher. The lowest structure that kept those electrons localised was relaxed in r²SCAN at the usual k-point, and kept them there too.", "These further numbers aren't settled. A state at a charge of 0 isn't counted, since a carrier is bound less than in r²SCAN with its self-interaction taken out. If it is counted, then by HSE06's own states, at +1, 0 and −1, the metastable (+1/0) lies 0.36 eV below the conduction-band bottom.", "HSE06 often makes so wide a gap too narrow, by a few tenths of an eV or, in the widest, by over 2 eV, so levels may lie further from one edge or both than is given, and one just inside the true gap may be missed.", "Another form of this crystal is 2 meV per atom lower, so this one may be unstable to a distortion that this supercell can't hold."], "on_the_method": {"known_error": "Twenty donors' levels were 0.13 eV from measured ones on average, but the eight deeper than 0.1 eV were 0.3 off and the worst 1.2."}}, "run_times": {"this_property": ["Our DFT code, r²SCAN single point (24 atoms, 36 k-points): 9 s on 4 vCPUs (Intel Xeon 6975P-C).", "Our DFT code, HSE06 single point (24 atoms, 24 k-points): 26 s on 16 vCPUs (AMD EPYC).", "Our DFT code, r²SCAN single point with band energies (24 atoms, 90 k-points, bands at 4 k-points): 14 s on 4 vCPUs (Intel Xeon).", "Our DFT code, r²SCAN DFPT Γ-point phonons, permittivity and Born charges with their ground state (24 atoms, 36 k-points, further k-points of its own for the field's response): 46 s on 16 vCPUs (AMD EPYC).", "pydefect, finite-size charge corrections, 20 runs: 2 to 5 s each on 4 vCPUs (AMD EPYC), summing to 60 s.", "Its runs, timed or not, include those on the perfect crystal, and the semilocal search for the defect's structures."]}}